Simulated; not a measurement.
{"step": "CH3* → CH2* + H*", "face": "Al₃Ta(110)", "about": "Part of a network of reactions for the thermal atomic layer deposition of Al3Ta on itself. The slab was cut from the crystal at rev-vdW-DF2's lattice (a = 3.846, c = 8.550 Å), and is 8.1 Å thick, with its lowest 57% of atoms held and Al outermost. In rev-vdW-DF2 it had the lowest surface energy of 23 endings of 9 low-index faces that aren't polar, each in its smallest cell, at chemical potentials midway between those of the film's equilibria with its two neighbouring solids. In rev-vdW-DF2's tests of this slab with Cl, CO and an adatom, a finer k-mesh than the energies' moved an energy of adsorption by up to 0.01 eV (0.7%), a wider cell (where the site was the same) by 0.01 eV (0.6%), and more held layers by 0.04 eV (2.3%), where the percentages are of those energies' mean size.", "method": "Plane-wave PAW DFT in our DFT code. rev-vdW-DF2 made the structures and vibrations, from starts that learned potentials proposed, and r²SCAN+rVV10, optB88-vdW and RPBE are single points on those structures. optB88-vdW is close kin to rev-vdW-DF2, so their agreement shows little, and RPBE has no dispersion, so it binds large fragments too weakly. A star marks what is adsorbed. Each fragment is alone in its cell on a clean face, where a film that grows is crowded and rough. Energies are electronic, with no zero-point energy unless they say so. The slab is Al66Ta18, with its lowest 48 atoms held, in a cell of 1.40 nm² by 25 Å, with a dipole correction. Its k-mesh is 2×2 shifted for structures and 3×3 for energies, which are extrapolated from a Gaussian smearing of 0.2 eV. Each energy had a search for lower electronic states. rev-vdW-DF2's also tested for a magnet, and the other methods have spin only where it found one. Wavenumbers are with the slab held still, so by the reduced mass the stretch of a bond to one of its atoms is too low, by up to about half where that atom is much the lighter. Reactants and products are each at their lowest found, and apart, from runs that aren't among those timed here. Atoms count as bonded within 1.22 times the sum of their covalent radii plus 0.1 Å, and hollows of different stacking aren't told apart.", "search": "The learned potential PET-MAD began 18 scans and 40 guesses with the bonds half made, and refined the lowest, which it also tried at 24 other places. Another learned potential climbed from 32 copies of the lowest tops. DFT tried 2 of the lowest paths, and a lower one may exist. Moves between sites and conformers are taken to be faster than the step. One calculator jumped between all these structures, which is the likely cause of any warning on its trajectory's energy.", "known_errors": ["Against 15 barriers of small molecules on Ru, Rh, Ir and NiAl, derived from measurements (three are those of functionals that match molecular beams, one of them RPBE), the mean absolute error was 0.41 eV (46% of the mean size) in rev-vdW-DF2, 0.50 (55%) in r²SCAN+rVV10, 0.35 (39%) in optB88-vdW and 0.16 (18%) in RPBE. On average rev-vdW-DF2 put the 7 from the gas 0.56 eV (77%) too low, the 5 splittings on the surface 0.29 eV (31%) too low and the 3 recombinations 0.28 eV (22%) too high. In rev-vdW-DF2, 29 differences between them of over 0.2 eV (0.87 on average) were 58% off, and 86% had the right sign. So rev-vdW-DF2 missed our pass mark (0.2 eV and 25%, with differences under 50% off and 85% right in sign). RPBE met it. Trends between faces are barely tested. No measured case had a halogen, a precursor or a large ligand, or was on Mo or a silicide.", "A random 162 steps were searched again on PET-MAD alone, about three times as hard and from another seed. In rev-vdW-DF2 its top was over 0.1 eV lower (about 14% of a typical barrier) in 24, and that much higher in 11. Only 10 of the lower ones were converged saddles that lead to the products, and those were at most 0.5 eV lower.", "As a test of the program alone, VASP made r²SCAN+rVV10 single points on the same structures for 1099 steps of smaller fragments without spin. Its barriers differed from our DFT code's by a mean 0.004 eV (0.6% of their mean size), and by at most 0.03."], "outcome": "The top is a saddle that was converged on DFT's forces, with a negative curvature along its mode. DFT relaxations from its two sides gave the structures before and after it. Those could stop at 0.05 eV/Å, so either may be a shelf and no true minimum.", "top_above_the_reactants_eV": {"rev-vdW-DF2": 1.52, "r²SCAN+rVV10": 1.48, "optB88-vdW": 1.65, "RPBE": 1.81, "range": "0.33 eV, 20% of their mean size (0.17 eV without RPBE)"}, "reaction_energy_eV": {"rev-vdW-DF2": 0.58, "r²SCAN+rVV10": 0.62, "optB88-vdW": 0.56, "RPBE": 0.72, "range": "0.16 eV, 26% of their mean size (0.06 eV without RPBE)", "signs": "agree"}, "rates": {"about": "By transition-state theory, at kT/h over the highest in free energy of the top and the two sides, with no tunnelling, diffusion or count of equivalent paths. Where two fragments meet, a constant is per site, and is to be multiplied by both coverages. The adsorbate's atoms vibrate harmonically on a rigid slab, with imaginary modes and those under 50 cm⁻¹ raised to that, which understates the entropy of what is loosely bound.", "°C": [200, 300, 400], "forward": {"rev-vdW-DF2_zero_point_change_to_the_top_eV": -0.18, "rev-vdW-DF2_prefactor_over_the_top_at_300_°C_per_s": "5.4e+11", "log10_rate_constant_per_s": {"rev-vdW-DF2": [-2.6, 0.0, 1.8], "r²SCAN+rVV10": [-2.1, 0.3, 2.1], "optB88-vdW": [-4.0, -1.2, 0.8], "RPBE": [-5.6, -2.6, -0.4], "range": [3.5, 2.9, 2.5], "range_without_RPBE": [1.9, 1.5, 1.3]}}, "backward": {"rev-vdW-DF2_zero_point_change_to_the_top_eV": -0.06, "rev-vdW-DF2_prefactor_over_the_top_at_300_°C_per_s": "1.3e+13", "log10_rate_constant_per_s": {"rev-vdW-DF2": [3.6, 5.4, 6.6], "r²SCAN+rVV10": [4.5, 6.1, 7.2], "optB88-vdW": [2.0, 4.0, 5.4], "RPBE": [2.1, 4.1, 5.5], "range": [2.5, 2.1, 1.8], "range_without_RPBE": [2.5, 2.1, 1.8]}}}, "in_rev-vdW-DF2": {"apart": {"CH3*": "C to 1 Al", "CH2*": "C to 2 Al", "H*": "H to 2 Al"}, "along_the_path": {"before": {"eV_against_the_top_on_the_structures_mesh": -1.16, "parting_C1–H2_Å": 1.1, "bonded": "C to 2 Al"}, "top": {"eV_against_the_top_on_the_structures_mesh": 0.0, "parting_C1–H2_Å": 1.67, "bonded": "C to 2 Al and 1 Ta; H to 1 Ta"}, "after": {"eV_against_the_top_on_the_structures_mesh": -0.25, "parting_C1–H2_Å": 2.4, "bonded": "C to 2 Al and 1 Ta; H to 2 Al and 1 Ta"}}, "at_the_top": {"bonds_to_the_slab_Å": {"C1–Al(s)": [2.08, 2.09], "C1–Ta(s)": [2.45], "H2–Ta(s)": [1.89]}, "own_bonds_Å": {"C1–H3": 1.11, "C1–H4": 1.11}, "bader_charge_e": -1.6, "bader_charges_e": {"C1": -1.28, "H2": -0.38, "H3": 0.03, "H4": 0.03}, "work_function_eV": {"clean": 4.01, "with_it": 3.8}, "d_band_centre_of_the_bonded_atoms_when_clean_eV": 0.47, "largest_move_of_a_slab_atom_Å": 0.09, "wavenumbers_cm-1": "928i 239 290 304 438 441 718 815 1336 1472 2869 2885", "structure_Å": "C1 0.00 0.00 1.02; H2 -0.01 1.63 0.62; H3 0.86 0.13 1.71; H4 -0.86 0.11 1.72; Ta(s) 0.00 1.07 -1.19; Al(s) 1.39 -1.17 0.01; Al(s) -1.40 -1.17 0.00"}}, "run_times": ["a search for a fragment's poses with the learned potential PET-MAD (88 atoms): 122 s on 16 vCPUs (Intel Xeon).", "a search for a step's saddles with the learned potential PET-MAD (88 atoms): 1,249 s on 16 vCPUs (AMD EPYC).", "rev-vdW-DF2 search for a saddle and its ends in our DFT code, with the learned potential PET-MAD choosing the steps (88 atoms): 854 s on 16 vCPUs (Intel Xeon).", "rev-vdW-DF2 relaxation of a slab in our DFT code (84 atoms): 35 s on 16 vCPUs (AMD EPYC).", "rev-vdW-DF2 single point on a slab in our DFT code, with a search for lower electronic states, 3 runs (84 to 88 atoms): 18 to 394 s each on 16 vCPUs (AMD EPYC, Intel Xeon).", "r²SCAN+rVV10 single point on a slab in our DFT code, with a search for lower electronic states, 2 runs (84 to 88 atoms): 126 to 311 s each on 16 vCPUs (AMD EPYC).", "optB88-vdW single point on a slab in our DFT code, with a search for lower electronic states, 2 runs (84 to 88 atoms): 29 to 153 s each on 16 vCPUs (AMD EPYC, Intel Xeon).", "RPBE single point on a slab in our DFT code, with a search for lower electronic states, 2 runs (84 to 88 atoms): 28 to 55 s each on 16 vCPUs (AMD EPYC, Intel Xeon).", "searches for saddles and their ends with a learned potential, and not DFT (88 atoms): 5 s on one shared H100.", "rev-vdW-DF2 force constants of an adsorbate by finite differences in our DFT code (88 atoms): 686 s on 16 vCPUs (Intel Xeon)."]}